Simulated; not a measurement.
{"formula": "CaLa3Ru", "space_group": "Pm-3m", "property": "Bader charges", "method": {"name": "r²SCAN, with Bader's analysis of the density", "program": "our DFT code", "known_error": "In our tests on over 100 crystals, our DFT code's and VASP's mean charges of an element differed by 0.01 e in the median, and by about 0.3 e at most, in perchlorates, where our DFT code's match a calculation with all the electrons."}, "notes": ["A Bader charge is not an oxidation state: in a salt it's usually smaller, and in an alloy it also counts how the atoms share the space.", "Our own script averages the atoms' charges, and gives any maximum of the density on a bond between two like atoms of a non-metal or metalloid to those atoms.", "Electrons between the atoms, as in an electride, count as an atom's unless the density has a maximum there."], "structure": {"cell": {"a": 5.656}, "sites": [["Ca", "1a", 0, 0, 0], ["La", "3c", 0, 0.5, 0.5], ["Ru", "1b", 0.5, 0.5, 0.5]], "relaxed_in": "r²SCAN", "starting_structure": "a calculated one from the Open Quantum Materials Database"}, "values": {"mean_charges_e": {"Ca": 0.5, "La": 0.49, "Ru": -1.98}, "mean_basin_volumes_Å3": {"Ca": 31.5, "La": 38.5, "Ru": 33.9}}, "ground_state": {"method": "r²SCAN", "program": "our DFT code", "energy_above_hull_meV_per_atom": 37, "magnetic_order": "none"}, "run_times": {"this_property": ["Our DFT code, r²SCAN single point with Bader charges (5 atoms, 500 k-points): 11 s on 4 vCPUs (AMD EPYC)."]}}